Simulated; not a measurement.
{"material": "amorphous Si₃N₄", "defect": "Cu in place of Si", "method": "These results are calculated by density functional theory, in the hybrid HSE06 unless a key names another functional. The film is modelled by 6 periodic cells, with no surface, which were chosen from 32 for a low energy, a wide gap and few dangling bonds. First learned NEP potentials quenched them from the melt at about 20 K/ps and a chosen density, with springs against gas molecules, and the learned PET-MAD-S 1.6 annealed those. r²SCAN then aged each by keeping whichever of over 100 local disturbances lowered it, and r²SCAN+rVV10 relaxed it to zero stress. Plain r²SCAN then relaxed its atoms once more. Each site is a random Si atom of a cell. The film only relaxes about the defect, and isn't melted or annealed with it, so an impurity that was there during growth may be bonded otherwise. Our plane-wave PAW DFT code relaxed each charge at fixed volume and spin, first in r²SCAN (500 eV) from distorted starts and from the neighbouring charges' structures, and then in HSE06 (450 eV) from the best of those, at Γ. Spin–orbit coupling and zero-point motion are left out. Charged cells have Kumagai and Oba's correction, and vertical levels that of Gake et al., both in our own code, with the film's dielectric constants from perturbation theory in r²SCAN, at Γ in one to three of its cells. A carrier that is trapped away from the defect gets a point charge of its own, even in a neutral cell. Where such a neutral has one pair and no spin, the defect's point charge is shifted by the dipole of the ions' moves. With a distant carrier the correction is rough, and can be off by more than the error stated below.", "known_error": "In our tests, mostly on vacancies, H and main-group guests in oxides and nitrides, a site's thermodynamic level in HSE06 moved by 0.05 eV in VASP at the same structures (root mean square), by 0.2 in a cell four times as large, and by 0.2 with 60% more starts, which moved a mean of six sites by 0.1. Most hardly moved, and a few by 1 eV or more. Those starts moved HSE06's vertical levels by 0.4 eV, and formation energies in both HSE06 and r²SCAN by 0.2, apart from two sites in Si₃N₄. Where we compared them, HSE06's gaps of such cells lay from about 1.5 eV under measured ones (SiO₂ and AlN) to about 1 over (Nb₂O₅), so whether a level near an edge is in a real film's gap isn't settled.", "check_against_measurements": "We found no measured level of an identified defect in an amorphous nitride. In HSE06, eleven vertical levels in amorphous oxides were 0.9 eV from measured absorption, photoemission and detrapping energies (root mean square), which misses our bar of 0.6, though an absorption also has the attraction that these leave out. The error in a change was 1.2 eV, against 2.1 for predicting none. HSE06's thermodynamic levels in two silicate glasses failed against redox potentials in melts: under 80% of pairs were in order, and changes were worse than predicting none. A melt compensates each charge and these cells don't, and the errors follow the defect's charge, by about 1 eV for each unit.", "definitions": "A level is the Fermi level at which two relaxed charges are equal in energy, whatever barrier lies between them. A vertical level keeps the atoms of its first charge, and has no attraction between electron and hole. Each method's edges are its own highest filled and lowest empty levels of the same cell with nothing added. They can be tail states, and they and the film's own traps can lie on the miscoordinated atoms that a fast quench leaves. U is the level at which a charge gains an electron less that at which it loses one. It is given only at sites where every carrier is on or beside the defect, and the spin on the Cu changes in both steps with no bond between anions made or broken, so its mean needn't be the difference of the mean levels. A carrier counts as spread if under about half of it lies in a sphere of 15 atoms' volume. So small a cell can't hold a shallow, hydrogen-like state. A state with no unpaired electron is spin-restricted. Some vertical levels' final states were also tried with two unpaired electrons, of parallel or opposed spins, and the lowest that is on or beside the defect counts. Each method has its own state of each charge, which is the lowest that it found before any correction, except that one with a spread carrier has to be 0.7 eV lower to count, and one with a carrier trapped elsewhere 0.5 eV. Charges that weren't tried can be lower, as the film itself can trap further carriers. A bond is any contact within 0.45 Å of the covalent radii's sum that no third atom bridges at over 80°. But two cations, or two anions, that have two N or O neighbours in common count as bonded only if they share a filled orbital near the gap. Formation energies have the Fermi level at the method's own valence edge, and exchange atoms with fcc Cu and Si. They leave out what the glass itself gained, where undoing the defect shows a gain. If the Cu held all the change, its formal valence would be the charge plus 4.", "charges_tried": ["0", "−1", "−2", "−3"], "sites": 6, "levels": [{"charges": "0/−1", "above_valence_edge_in_hse06_ev": null, "below_conduction_edge_in_hse06_ev": null, "above_valence_edge_by_site_in_hse06_ev": [null, 1.74, 1.89, 1.62, 0.79, 0.52], "above_valence_edge_where_all_carriers_are_on_or_beside_the_defect_in_hse06_ev": null, "above_valence_edge_in_r2scan_ev": null, "notes_on_hse06": ["At 1 of the 6 sites there is no value, as at charge 0 two holes may do better in the bond that they make in the cell with nothing added, which the search didn't settle.", "At 1 of the 6 sites the spin changes on the atoms beside the Cu, and hardly on the Cu itself.", "At 1 of the 6 sites a carrier lies mainly on the film's atoms beyond the defect's first neighbours at charge 0, in a trap that the film has anyway or that the defect made."]}, {"charges": "−1/−2", "above_valence_edge_in_hse06_ev": {"mean": 1.46, "standard_deviation": 0.28, "sites": 6}, "below_conduction_edge_in_hse06_ev": {"mean": 2.75, "standard_deviation": 0.26, "sites": 6}, "above_valence_edge_by_site_in_hse06_ev": [1.48, 1.49, 1.7, 1.58, 1.62, 0.92], "above_valence_edge_in_r2scan_ev": {"mean": 1.23, "standard_deviation": 0.34, "sites": 6}, "notes_on_hse06": ["At 4 of the 6 sites the spin changes on the atoms beside the Cu, and hardly on the Cu itself."]}, {"charges": "−2/−3", "above_valence_edge_in_hse06_ev": {"mean": 3.01, "standard_deviation": 0.48, "sites": 6}, "below_conduction_edge_in_hse06_ev": {"mean": 1.19, "standard_deviation": 0.51, "sites": 6}, "above_valence_edge_by_site_in_hse06_ev": [3.49, 2.32, 3.37, 3.28, 3.08, 2.54], "above_valence_edge_in_r2scan_ev": {"mean": 2.36, "standard_deviation": 0.38, "sites": 6}}, {"charges": "0/−2", "above_valence_edge_in_hse06_ev": null, "below_conduction_edge_in_hse06_ev": null, "above_valence_edge_by_site_in_hse06_ev": [null, 1.61, 1.79, 1.6, 1.2, 0.72], "above_valence_edge_where_all_carriers_are_on_or_beside_the_defect_in_hse06_ev": null, "above_valence_edge_in_r2scan_ev": null, "notes_on_hse06": ["At 1 of the 6 sites there is no value, as at charge 0 two holes may do better in the bond that they make in the cell with nothing added, which the search didn't settle.", "At 1 of the 6 sites a carrier lies mainly on the film's atoms beyond the defect's first neighbours at charge 0, in a trap that the film has anyway or that the defect made."]}], "vertical_levels": [{"from_charge": "0", "to_charge": "−1", "above_valence_edge_in_hse06_ev": null, "below_conduction_edge_in_hse06_ev": null, "above_valence_edge_by_site_in_hse06_ev": [null, 2.65, 2.6, 3.35, 1.68, null], "notes_on_hse06": ["At 2 of the 6 sites there is no value, as a carrier lay away from the defect, the orbital nearest the gap wasn't the defect's, the changed state wasn't found on it, a calculation failed, or a relaxed state is in doubt. Any mean leaves such sites out."]}, {"from_charge": "−1", "to_charge": "0", "above_valence_edge_in_hse06_ev": {"mean": 0.39, "sites": 1}, "below_conduction_edge_in_hse06_ev": {"mean": 3.75, "sites": 1}, "above_valence_edge_by_site_in_hse06_ev": [null, null, null, 0.39, null, null], "notes_on_hse06": ["At 5 of the 6 sites there is no value, as a carrier lay away from the defect, the orbital nearest the gap wasn't the defect's, the changed state wasn't found on it, a calculation failed, or a relaxed state is in doubt. Any mean leaves such sites out."]}, {"from_charge": "−1", "to_charge": "−2", "above_valence_edge_in_hse06_ev": {"mean": 2.26, "standard_deviation": 0.29, "sites": 6}, "below_conduction_edge_in_hse06_ev": {"mean": 1.95, "standard_deviation": 0.31, "sites": 6}, "above_valence_edge_by_site_in_hse06_ev": [2.11, 2.27, 2.42, 2.51, 2.48, 1.74]}, {"from_charge": "−2", "to_charge": "−1", "above_valence_edge_in_hse06_ev": {"mean": 0.93, "standard_deviation": 0.09, "sites": 5}, "below_conduction_edge_in_hse06_ev": {"mean": 3.33, "standard_deviation": 0.25, "sites": 5}, "above_valence_edge_by_site_in_hse06_ev": [0.86, 0.88, 0.9, 1.09, 0.95, null], "notes_on_hse06": ["At 1 of the 6 sites there is no value, as a carrier lay away from the defect, the orbital nearest the gap wasn't the defect's, the changed state wasn't found on it, or a calculation failed. Any mean leaves such sites out."]}, {"from_charge": "−2", "to_charge": "−3", "above_valence_edge_in_hse06_ev": {"mean": 4.01, "standard_deviation": 0.37, "sites": 6}, "below_conduction_edge_in_hse06_ev": {"mean": 0.2, "standard_deviation": 0.28, "sites": 6}, "above_valence_edge_by_site_in_hse06_ev": [4.28, 4.08, 3.98, 4.23, 4.21, 3.29], "notes_on_hse06": ["At 2 of the 6 sites it lies within the conduction band."]}, {"from_charge": "−3", "to_charge": "−2", "above_valence_edge_in_hse06_ev": {"mean": 2.1, "standard_deviation": 0.53, "sites": 6}, "below_conduction_edge_in_hse06_ev": {"mean": 2.11, "standard_deviation": 0.52, "sites": 6}, "above_valence_edge_by_site_in_hse06_ev": [2.78, 1.56, 2.59, 2.31, 1.58, 1.78]}], "u_by_charge_in_hse06_ev": {"−2": {"mean": 1.86, "standard_deviation": 0.22, "sites": 2}}, "states_in_hse06": [{"charge": "0", "sites_by_where_its_carriers_lie": null, "sites_where_it_is_the_lowest_of_the_charges_tried_somewhere_in_the_gap": 5, "sites_where_the_lowest_charge_is_unknown_as_one_has_no_energy": 1, "sites_by_unpaired_electrons": null, "sites_by_element_with_most_spin": null, "sites_with_a_new_bond_between_anions": null, "spin_on_the_added_Cu_where_the_state_has_unpaired_electrons": null, "bonds_of_the_added_Cu": null, "formation_energy_in_r2scan_ev": null}, {"charge": "−1", "sites_by_where_its_carriers_lie": {"on or beside the defect": 6}, "sites_where_it_is_the_lowest_of_the_charges_tried_somewhere_in_the_gap": 2, "sites_where_the_lowest_charge_is_unknown_as_one_has_no_energy": 1, "sites_by_unpaired_electrons": {"2": 5, "0": 1}, "sites_by_element_with_most_spin": {"Cu": 4, "N": 1}, "spin_on_the_added_Cu_where_the_state_has_unpaired_electrons": {"mean": 0.72, "standard_deviation": 0.1, "sites": 5}, "bonds_of_the_added_Cu": {"N": {"mean_number": 4.2, "mean_length_angstrom": 1.96}}, "formation_energy_in_r2scan_ev": {"mean": 6.38, "standard_deviation": 1.02, "sites": 6}}, {"charge": "−2", "sites_by_where_its_carriers_lie": {"on or beside the defect": 6}, "sites_where_it_is_the_lowest_of_the_charges_tried_somewhere_in_the_gap": 5, "sites_where_the_lowest_charge_is_unknown_as_one_has_no_energy": 1, "sites_by_unpaired_electrons": {"1": 6}, "sites_by_element_with_most_spin": {"Cu": 6}, "spin_on_the_added_Cu_where_the_state_has_unpaired_electrons": {"mean": 0.63, "standard_deviation": 0.05, "sites": 6}, "bonds_of_the_added_Cu": {"N": {"mean_number": 3.8, "mean_length_angstrom": 1.97}}, "formation_energy_in_r2scan_ev": {"mean": 7.61, "standard_deviation": 1.3, "sites": 6}}, {"charge": "−3", "sites_by_where_its_carriers_lie": {"on or beside the defect": 6}, "sites_where_it_is_the_lowest_of_the_charges_tried_somewhere_in_the_gap": 5, "sites_where_the_lowest_charge_is_unknown_as_one_has_no_energy": 1, "sites_by_unpaired_electrons": {"0": 6}, "bonds_of_the_added_Cu": {"N": {"mean_number": 4.0, "mean_length_angstrom": 2.08}, "Si": {"mean_number": 0.2, "mean_length_angstrom": 2.71}}, "formation_energy_in_r2scan_ev": {"mean": 9.97, "standard_deviation": 1.57, "sites": 6}}], "film": {"cells": 6, "atoms_in_a_cell": {"N": 64, "Si": 48}, "atoms_of_all_its_cells_by_number_of_bonds_in_r2scan": {"N": {"2": 9, "3": 355, "4": 20}, "Si": {"4": 277, "5": 11}}, "density_in_r2scan_rvv10_g_per_cm3": 3.07, "static_dielectric_constant_in_r2scan": 8.51, "electronic_dielectric_constant_in_r2scan": 4.21, "gap_in_hse06_ev": 4.21, "gap_in_r2scan_ev": 3.29, "cells_found_to_trap_one_hole_stably_with_nothing_added_in_hse06": "6 of 6", "level_of_that_hole_above_valence_edge_in_hse06_ev": {"mean": 0.37, "standard_deviation": 0.08, "sites": 6}, "cells_found_to_trap_one_electron_stably_with_nothing_added_in_hse06": "6 of 6", "level_of_that_electron_above_valence_edge_in_hse06_ev": {"mean": 3.05, "standard_deviation": 0.23, "sites": 6}}, "run_times": ["a batch of r²SCAN relaxations in our DFT code, 102 runs (112 atoms): 10 to 621 s each on 16 vCPUs (AMD EPYC, Intel Xeon).", "a batch of HSE06 relaxations in our DFT code, 41 runs (112 atoms): 22 to 1,189 s each on 16 vCPUs (AMD EPYC).", "a batch of HSE06 single points in our DFT code, 6 runs (112 atoms): 140 to 356 s each on 16 vCPUs (AMD EPYC).", "a further HSE06 single point in our DFT code, 4 runs (112 atoms): 93 to 195 s each on 8 vCPUs (Intel Xeon).", "a further r²SCAN relaxation in our DFT code: 27 s on 8 vCPUs (Intel Xeon).", "a further HSE06 relaxation in our DFT code: 66 s on 8 vCPUs (Intel Xeon).", "a further HSE06 relaxation in our DFT code: 52 s on 16 vCPUs (Intel Xeon)."]}